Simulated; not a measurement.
{"formula": "Ag7InF12", "space_group": "R-3", "property": "band gap", "method": {"name": "HSE06, without phonons or spin–orbit coupling", "program": "dft", "known_error": "In our tests HSE06 and r²SCAN disagreed on which magnets are half-metals, as on Co₂MnSi and Co₂FeSi, and we have no test of one spin's gap against measurement."}, "notes": ["HSE06 exaggerates a metal's splitting of the spins, and can make a half-metal of one that really has no such gap, or no moments.", "The calculation keeps the crystal's symmetry, so it could miss a gap that needs orbitals or charges to order, or atoms to pair.", "The remaining notes are on the crystal's structure and ground state.", "Without a U, r²SCAN can turn an insulating oxide or halide with moments into a metal.", "r²SCAN can give a metal moments that are too large, or that the real one lacks, and can choose the wrong order."], "caution": "The crystal's structure or ground state is in some doubt; see the notes after the results.", "values": {"band_gap_eV": 0.0, "gap_of_one_spin_eV": 2.98, "sizes_of_the_largest_moments_within_atomic_spheres_μB": {"Ag": 0.21, "F": 0.11}}, "structure": {"cell": {"a": 12.635, "c": 6.552}, "sites": [["Ag", "3a", 0, 0, 0], ["Ag", "18f", 0.0066, 0.4355, 0.8151], ["In", "3b", 0, 0, 0.5], ["F", "18f", 0.0151, 0.8779, 0.6956], ["F", "18f", 0.0444, 0.6203, 0.791]], "relaxed_in": "r²SCAN", "starting_structure": "a calculated one from the Alexandria database"}, "ground_state": {"method": "r²SCAN", "program": "dft", "energy_above_hull_meV_per_atom": 79, "band_gap_eV": 0.0, "magnetic_order": "ferromagnetic", "kind_of_order_is_decided_in_this_method": false}, "notes_on_the_results": {"notes": ["It is a half-metal in HSE06: the majority spin has a gap of 2.98 eV, with the Fermi level about 0.8 eV above the gap's lower edge.", "In r²SCAN it is a half-metal too.", "The remaining notes are on the crystal's structure and ground state.", "The magnetic order is undecided, since the lowest states are too close to rank with confidence.", "The ground state's Fermi level lies about 0.4 eV below a gap of about 1.0 eV, with 2 holes between them for every 20 atoms."]}, "run_times": {"this_property": ["HSE06 single point with band energies (20 atoms, 4×4×4 k-mesh, bands at 4 k-points, spin-polarised): 2.0 min on 16 vCPUs (AMD EPYC).", "PBEsol+U single point (20 atoms, 3×3×3 k-mesh, spin-polarised): 15 s on 4 vCPUs (AMD EPYC).", "HSE06 single point (20 atoms, 4×4×4 k-mesh, spin-polarised): 90 s on 16 vCPUs (AMD EPYC).", "Together these used 57 vCPU-minutes."]}}